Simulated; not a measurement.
{"title": "The resistivity that dilute Ti adds to Ir", "method": "Plane-wave PAW DFT in our DFT code, at 570 eV with a Fermi–Dirac smearing of 0.1 eV. In a small cell of 64 sites, r²SCAN relaxed each defect from one or more shaken starts with no symmetry, and the lowest end was searched for lower electronic and magnetic states in each functional but LAK, which is run without spin, and only where r²SCAN finds no moment. A moment that gains under 0.01 eV is dropped. That form, and up to two within 0.2 eV of it, were then relaxed with their symmetry held in a large cell of 216 sites at the crystal's own lattice, which chose between them. The resistivity is that of a lone defect in the infinite metal, to all orders in the large cell's self-consistent potential (on 4×4×4 k-points), and is averaged over its equivalent sites and orientations. One at.% is one defect for each 100 of the crystal's atoms. PBEsol, RPBE and LAK take the same structure, scaled to their own volume of the crystal. It's the cold, dilute limit, with no phonons, clusters or Kondo effect, and with no spin–orbit coupling unless that is named.", "our tests": "In our r²SCAN tests on about ten symmetric defects in six good metals, a denser mesh or a smearing of 0.04 eV changed the resistivity by at most 2%, and a cell of half the size by at most 4% (or 5% for one very weak scatterer). On 28 impurities' places, about twice as many fresh starts of the same kinds found nothing lower by more than about 0.01 eV, but other kinds of start often did. The functionals' spread is no bound on the error. Where H, B, C, N, O, F, P, S, Cl or Ar stands for a host atom, it was also searched from farther off that site. That found a lower form or pair at about one site in five, as their records say. Other guests had that search only in a few roomy hosts. About 600 of the searched sites also had a wider search in VASP, which led to a still lower form or pair at about 4% of them, so some of the rest probably have one too.", "lab check": "This method passed its lab check on elemental metals. The main method differed from the measured residual resistivities of 67 solutes and vacancies, in 12 elemental metals, by 30% on average, where our limit for passing is 35%. The 6 vacancies were off by a factor of 1.6 on average (5 too high), and the 12 solutes in cobalt by a factor of 1.6 on average (11 too low). The worst was a magnetic solute, too low by a factor of 4.9 in r²SCAN, but within a quarter in three other functionals. The main method differed from 6 less certain values, among them Ru's only two, by a factor of 2.3 on average. We found no measurement for Rh, Ir or a compound.", "host": {"formula": "Ir", "structure": "fcc", "space group": "Fm-3m (225)", "a, b and c in r²SCAN, Å": [3.846, 3.846, 3.846]}, "defects": [{"defect": "Ti on the Ir site", "the added resistivity in the dilute limit, in µΩ·cm per at.%, as a mean over directions": {"r²SCAN": 2.85, "PBEsol": 2.75, "RPBE": 2.82, "LAK": 3.01}, "the methods' range, as % of their mean": 9, "that resistivity from the small cell, in r²SCAN": {"relaxed": 2.77, "with the host's atoms left on their sites": 2.76, "relaxed, with spin–orbit coupling": 3.39}, "the relaxed defect, in r²SCAN": {"nearest atoms' distances from it, Å (and those of their sites in the perfect crystal)": ["12 Ir at 2.70 (2.72)"], "largest move of a host atom, Å": 0.03, "swelling of the crystal at a fixed number of sites, Å³, from the stress": 0.4, "Bader charge, e": 1.62}, "search": {"starts": 1}, "doubts": ["Some of these results are doubtful; see the notes after them."], "notes_on_the_results": {"doubts": ["Spin–orbit coupling, which these values lack, raises the small cell's by 22%."]}}], "series": ["The resistivity of Ti in place of an atom in conductors for wiring", "The resistivity of foreign atoms on the Ir site of Ir"], "structures, in r²SCAN": {"crystal": {"primitive vectors, Å": [[0.0, 1.9228, 1.9228], [1.9228, 0.0, 1.9228], [1.9228, 1.9228, 0.0]], "atoms, Å": ["Ir 0 0 0"], "supercell, in primitive vectors": [[6, 0, 0], [0, 6, 0], [0, 0, 6]]}, "Ti on the Ir site": {"place in the crystal, Å": [0.0, 0.0, 0.0], "nearest atoms, from there": ["Ti 0 0 0", "Ir 1.912 1.912 0", "Ir -1.912 -1.912 0", "Ir 1.912 0 1.912", "Ir 0 -1.912 1.912", "Ir -1.912 0 -1.912", "Ir 0 1.912 -1.912", "Ir 0 1.912 1.912", "Ir -1.912 0 1.912", "Ir -1.912 1.912 0", "Ir 0 -1.912 -1.912", "Ir 1.912 0 -1.912", "Ir 1.912 -1.912 0", "Ir 0 0 3.836", "Ir 0 3.836 0", "Ir -3.836 0 0", "Ir 3.836 0 0", "Ir 0 -3.836 0", "Ir 0 0 -3.836"]}}, "run_times": ["r²SCAN relaxation of the perfect crystal in our DFT code (1 atoms): 4 s on 8 vCPUs (AMD EPYC).", "r²SCAN relaxations from several starts, without symmetry, in our DFT code (64 atoms): 764 s on 16 vCPUs (Intel Xeon).", "r²SCAN search for lower electronic states in our DFT code (64 atoms): 552 s on 16 vCPUs (AMD EPYC).", "PBEsol stresses of the perfect crystal, for its volume, in our DFT code (1 atoms): 7 s on 8 vCPUs (AMD EPYC).", "PBEsol search for lower electronic states in our DFT code (64 atoms): 168 s on 16 vCPUs (AMD EPYC).", "RPBE stresses of the perfect crystal, for its volume, in our DFT code (1 atoms): 7 s on 8 vCPUs (AMD EPYC).", "RPBE search for lower electronic states in our DFT code (64 atoms): 576 s on 16 vCPUs (AMD EPYC).", "r²SCAN relaxation in our DFT code (216 atoms): 141 s on 16 vCPUs (AMD EPYC).", "r²SCAN residual resistivity in our DFT code, 3 runs (64 to 216 atoms): 62 to 616 s each on 16 vCPUs (AMD EPYC).", "PBEsol residual resistivity in our DFT code (216 atoms): 632 s on 16 vCPUs (AMD EPYC).", "RPBE residual resistivity in our DFT code (216 atoms): 462 s on 16 vCPUs (AMD EPYC).", "LAK stresses of the perfect crystal, for its volume, in our DFT code (1 atoms): 8 s on 8 vCPUs (AMD EPYC).", "LAK residual resistivity in our DFT code (216 atoms): 637 s on 16 vCPUs (AMD EPYC).", "r²SCAN+SOC residual resistivity in our DFT code (64 atoms): 390 s on 16 vCPUs (AMD EPYC).", "r²SCAN single point on the perfect supercell in our DFT code, 2 runs (64 to 216 atoms): 8 to 52 s each on 16 vCPUs (AMD EPYC).", "PBEsol single point on the perfect supercell in our DFT code (216 atoms): 41 s on 16 vCPUs (AMD EPYC).", "RPBE single point on the perfect supercell in our DFT code (216 atoms): 55 s on 16 vCPUs (AMD EPYC).", "r²SCAN stresses of the perfect crystal, for its volume, in our DFT code (1 atoms): 6 s on 8 vCPUs (AMD EPYC)."]}